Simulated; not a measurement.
{"formula": "ThNF", "space_group": "R-3m", "property": "point defect", "of": {"defect": "O on F's site"}, "method": {"name": "HSE06 supercell at one k-point, with the atoms held where r²SCAN left them after a search in PBEsol, and corrected for its size", "program": "VASP 6.6.1, with our DFT code for the band gap and the permittivities, and pydefect 0.10.1 for the correction"}, "notes": ["Charges from +1 to −1 were calculated, in a supercell of 66 atoms whose images lie 10.6 Å apart. There, at one mean-value k-point, away from Γ, VASP relaxed eight defect structures with PBEsol, and then, with r²SCAN, the best at each charge that the defect held. A relaxation stops, often at its first step in the second functional, once it is predicted to gain under 4 meV more in the first or 8 meV in the second, and that gain is counted. One that runs out of steps may have up to 50 meV left. The size correction (after Kumagai and Oba) uses a static permittivity of 16 to 20 by axis.", "Only the nearest neighbours are listed, so longer bonds may be left out.", "The remaining notes are on the crystal's structure and ground state.", "The gap in r²SCAN is typically 20 to 30% too narrow, by our tests."], "caution": "Some of these results are doubtful; see the notes after them.", "structure": {"cell": {"a": 4.008, "c": 20.323}, "sites": [["Th", "6c", 0, 0, 0.2387], ["N", "6c", 0, 0, 0.1223], ["F", "6c", 0, 0, 0.3681]], "relaxed_in": "r²SCAN", "starting_structure": "a calculated one from the Materials Project"}, "values": {"host_band_gap_eV": 3.29, "stable_charges": [0, -1], "transition_levels": [{"charges": "0/-1", "above_valence_band_eV": 0.04, "below_conduction_band_eV": 3.24, "kind": "shallow acceptor"}]}, "ground_state": {"method": "r²SCAN", "program": "our DFT code", "energy_above_hull_meV_per_atom": 0, "magnetic_order": "none"}, "notes_on_the_results": {"notes": ["VASP then ran HSE06 on two of the defect's structures and on the perfect cell, with the atoms held. Those are the states that were stable in r²SCAN or might become so, and the hybrid hasn't tested any other charge. The valence-band top is the perfect cell's highest level, moved by r²SCAN's step from its k-point to the true top, and the gap of 3.3 eV is HSE06's by our DFT code. These values leave out spin–orbit coupling, which narrows the ground state's gap by 0.02 eV.", "As the Fermi level rises through the gap, the defect's charge goes from 0 to −1. (0/−1) is shallow: no deeper state of its hole was found, and a hydrogen-like model with a calculated band mass of 1.1 free-electron masses binds it by roughly 0.043 eV. No positive state was found to be stable in the gap.", "Counting from the valence-band top, the study from r²SCAN's energies, in the same gap, has (0/−1) shallow, about 0.043 eV from the valence-band top by a hydrogen-like model.", "At a charge of −1, it has 4 Th at 2.45 to 2.60 Å, 3 F at 2.81 Å and 3 N at 2.91 Å, where F had 4 Th at 2.62 Å, 3 F at 2.71 Å and 3 N at 2.92 Å.", "In HSE06 some of the charge is in a band at a charge of 0, so that state is left out.", "Much of the conduction-band bottom lies on Th, whose 5f levels r²SCAN misplaces, so the defect's levels are less sure than usual.", "These further numbers aren't settled. A state at a charge of 0 isn't counted, since some of the charge is in a band. If it is counted, then by HSE06's own states, at 0 and −1, (0/−1) lies 0.15 eV above the valence-band top. The energy of so spread a hole depends on the cell. At its one k-point, the perfect crystal's highest filled level lies 0.03 eV below the valence-band top, and the hole gains up to 0.13 eV by exchange with itself.", "A shallow level's depth isn't the hybrid's own, since the model takes its mass and permittivity from the study in r²SCAN. HSE06 often makes so wide a gap too narrow, by a few tenths of an eV or, in the widest, by over 2 eV, so levels may lie further from one edge or both than is given, and one just inside the true gap may be missed."], "on_the_method": {"known_error": "Only two deep acceptors' levels were checked, which were 0.06 and 0.13 eV deeper than measured."}}, "run_times": {"this_property": ["Our DFT code, r²SCAN single point (6 atoms, 108 k-points): 3 s on 4 vCPUs (AMD EPYC).", "Our DFT code, HSE06 single point with band energies (6 atoms, 108 k-points, bands at 1 k-point): 15 s on 16 vCPUs (Intel Xeon).", "Our DFT code, r²SCAN single point with band energies (6 atoms, 196 k-points, bands at 4 k-points): 8 s on 4 vCPUs (Intel Xeon).", "Our DFT code, r²SCAN DFPT Γ-point phonons, permittivity and Born charges with their ground state (6 atoms, 196 k-points, further k-points of its own for the field's response): 20 s on 16 vCPUs (Intel Xeon).", "pydefect, finite-size charge corrections, 8 runs: 2 s each on 4 vCPUs, summing to 16 s.", "Its runs, timed or not, include those on the perfect crystal, and the semilocal search for the defect's structures."]}}